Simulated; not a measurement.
{"formula": "BaCe2FeS5", "space_group": "I4/mcm", "property": "a calculation that gave no result", "of": {"calculation": "the dielectric response"}, "method": {"name": "the dielectric response, for the crystal as relaxed in r²SCAN", "program": "dft"}, "notes": ["Perturbation theory here doesn't take r²SCAN with spin. So this calculation moves atoms for the vibrations and the Born charges, and takes the electronic permittivity from HSE06, or failing that from PBEsol. It also repeats the whole in PBEsol, for comparison.", "The remaining notes are on the crystal's structure and ground state.", "r²SCAN leaves the 4f electron of trivalent Ce at the Fermi level, which can make an insulator a metal. A partly filled 4f shell has several states in r²SCAN, and a calculation can end in one that is up to 0.1 eV per atom above the lowest.", "Beside the open 4f shell of trivalent Ce, Eu or Yb, the gap in r²SCAN usually opens at the 4f levels, and was 4 to 8 times too narrow in our tests on five oxides.", "r²SCAN can choose the wrong magnetic order, or give one to a crystal that really has none."], "caution": "The crystal's structure or ground state is in some doubt; see the notes after the results.", "structure": {"cell": {"a": 7.925, "c": 13.558}, "sites": [["Ba", "4a", 0, 0, 0.25], ["Ce", "8h", 0.1622, 0.6622, 0], ["Fe", "4b", 0, 0.5, 0.25], ["S", "4c", 0, 0, 0], ["S", "16l", 0.149, 0.649, 0.3638]], "relaxed_in": "r²SCAN", "starting_structure": "a calculated one from the Materials Project"}, "ground_state": {"method": "r²SCAN", "program": "dft", "energy_above_hull_meV_per_atom": 6, "magnetic_order": "ferromagnetic", "kind_of_order_is_decided_in_this_method": false}, "notes_on_the_results": {"notes": ["The electrons, or their response, did not reach self-consistency.", "The remaining notes are on the crystal's structure and ground state.", "The magnetic order is undecided, since an order that lay near or below parallel spins in rougher runs has no final run on this structure.", "A distortion to a lower symmetry shifts atoms by up to 0.05 Å, which is averaged out in the structure that is given."]}, "run_times": {"this_calculation": ["r²SCAN finite-difference Γ-point phonons with their ground state, with its SCF unconverged, 2 runs (18 atoms, 120 k-points, spin-polarised): 7.0 to 41 min each on 16 vCPUs (AMD EPYC)."]}}